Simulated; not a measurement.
{"formula": "AgInSiS4", "space_group": "I-4", "property": "Bader charges", "method": {"name": "r²SCAN, with Bader's analysis of the density", "program": "our DFT code", "known_error": "In our tests on over 100 crystals, our DFT code's and VASP's mean charges of an element differed by 0.01 e in the median, and by about 0.3 e at most, in perchlorates, where our DFT code's match a calculation with all the electrons."}, "notes": ["A Bader charge is not an oxidation state: in a salt it's usually smaller, and in an alloy it also counts how the atoms share the space.", "Our own script averages the atoms' charges, and gives any maximum of the density on a bond between two like atoms of a non-metal or metalloid to those atoms.", "The remaining notes are on the crystal's structure and ground state.", "r²SCAN puts Cu's and Ag's filled d levels too high, so such a compound's gap is typically 0.6 to 1.1 eV too narrow, and can close."], "values": {"mean_charges_e": {"Ag": 0.46, "In": 1.37, "Si": 2.69, "S": -1.13}, "mean_basin_volumes_Å3": {"Ag": 22.0, "In": 18.9, "Si": 5.8, "S": 30.7}}, "structure": {"cell": {"a": 5.912, "c": 9.697}, "sites": [["Ag", "2a", 0, 0, 0], ["In", "2b", 0, 0, 0.5], ["Si", "2c", 0, 0.5, 0.25], ["S", "8g", 0.2177, 0.2729, 0.3575]], "relaxed_in": "r²SCAN", "starting_structure": "a calculated one, made by putting other elements into a structure from the Materials Project or the Crystallography Open Database and relaxing it with the learned potential PET-OMat"}, "ground_state": {"method": "r²SCAN", "program": "our DFT code", "energy_above_hull_meV_per_atom": 2, "magnetic_order": "none"}, "run_times": {"this_property": ["Our DFT code, r²SCAN single point with Bader charges (7 atoms, 245 k-points): 14 s on 4 vCPUs (AMD EPYC)."]}}